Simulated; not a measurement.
{"defect": "N in place of O", "place": "8.8 Å from the electrode's outer plane at interface 1, in the amorphous HfO₂", "stack": "amorphous HfO₂ between Ti₃AlC(001) electrodes", "series": ["N in place of O, in a stack of amorphous HfO₂ between Ti₃AlC(001) electrodes, by its depth", "Impurities in place of O in the middle of the oxide, in a stack of amorphous HfO₂ between Ti₃AlC(001) electrodes, by the element", "N in place of O in the middle of the oxide, for amorphous HfO₂ between electrodes, by the electrode"], "model": "The clean cell has 285 atoms and an area of 139 Å², with sides of 11.8 and 11.8 Å. It repeats the electrode and the oxide with no vacuum, so it's a shorted capacitor with two interfaces, whose outer planes of metal are 18.5 Å apart. The electrode is 5 atomic planes of cubic antiperovskite Ti₃AlC(001), ending in its planes of Ti and Al, as a stand-in for TiAlC. It has r²SCAN's lattice. The oxide has its exact formula, with no further oxygen for the electrode. So thin a glass lies partly in layers along the electrodes. The learned potential PET-MAD melted the oxide and cooled it over 19 ps to its bulk's density, with springs that kept the electrode whole and the layers from mixing. r²SCAN took the lowest of 3 such stacks, tried 14 local disturbances on it (none of the last round lowered it by over 0.06 eV), and relaxed its atoms and period. It is one model, and a real interface has many structures. A barrier comes from a straight line through the oxide's inner potentials, extended towards the metal, though in a glass they can bend. ", "method": "Plane-wave PAW DFT, with waves that fade out about a cutoff of 510 eV and end at 561, a shifted 2×2×1 k-mesh and 0.2 eV of Gaussian smearing, extrapolated to none. The meta-GGA r²SCAN and the screened hybrid HSE06 each relaxed all the atoms, and the meta-GGA LAK is a single point on r²SCAN's structures. Each functional's last run had a search for lower electronic states, and a free spin unless a note says otherwise. A hybrid gives the oxide the widest gap of these, and is the least suited to the metal. The learned potential PET-MAD relaxed 13 starts at this site. r²SCAN relaxed 3 of the resulting forms, and then the lowest with its ions moved as for a higher and a lower charge. HSE06 began from r²SCAN's lowest, from any near rival of another charge, and with those moves if a level lay near the Fermi level. Before r²SCAN's lowest form was chosen, another learned potential relaxed 64 distortions of the best so far, which gave no new form to try. The lattice is the clean stack's. Every formation energy includes r²SCAN's step to a 4×4×1 mesh, which is +0.00 eV. The oxide's band edges are its bulk's in the same functional, lined up by the potential at its inner atoms. A glass's lie in the tails of its bands. The cell is neutral, so any charge on the defect comes from the electrodes, whose Fermi level sets it. Every value is for this cell's 7.2 × 10¹³ defects per cm², with no correction to a lone defect. Inside the oxide that density favours smaller charges, lowers a positive defect's levels and raises a negative one's. No value has vibrations or temperature.", "known_errors": "Against 10 measured barriers for electrons, in stacks with stoichiometric interfaces, HSE06 was 1.34 eV off on average (42% of their size), mostly too low. That failed our check, as it did no better between like cases than predicting no change. Against 8 measured barriers for electrons, in stacks with oxidised interfaces, HSE06 was 0.80 eV off on average (25% of their size), mostly too low. That failed our check, as it did no better between like cases than predicting no change. A defect's shift of the barrier had the measured sign in 9 of 9 cases in HSE06, as a median over sites, though 7 of those medians were under 0.1 eV. No formation energy or size of a shift was checked. Where this model's barriers differ from a real gate's, a defect inside the oxide can take another charge there, and its energy differs by about its charge times that. In r²SCAN, doubling the cell's area (at one k-point) lowered the formation energies of charged defects inside the oxide by 0.07 to 0.21 eV in HfO₂ (four cases, averaging 3.5% of their mean size) and by 0.4 to 0.5 eV in SiO₂ (three, 23%). It moved two in amorphous Al₂O₃ by −0.1 and +0.7 eV, the second of which had rebuilt the small cell's glass, and two at an interface by up to 0.06 eV. A harder search, from other random starts, agreed within 0.02 eV in 22 of 23 sampled cases, and lowered one O vacancy in a glass by 1.4 eV (23%). Both used only PET-MAD. Further starts from another learned potential lowered 5 of 50 cases by over 0.1 eV, by a median of 0.4 eV (19%) and up to 4.8, and the method says whether this case had those. No search annealed, so a lower form can still be missed, above all in a glass.", "notes": ["In r²SCAN the bonding also changed over 5 Å from the defect (Hf130–O248), which is particular to this model, and the bands' shifts include that dipole.", "In r²SCAN the oxide's inner atoms hold a little charge at the Fermi level, in the tails of the electrode's states or in states of their own.", "With a free spin HSE06 makes a false magnet of this electrode (0.10 μB on its average atom), so its values here have no spin."], "conventions": "A formation energy exchanges atoms with N₂ molecules and O₂ molecules. Edges and peaks count from the Fermi level, and the near atoms' places from the defect, with z rising through the oxide from interface 1 to 2. The barrier runs from the Fermi level to the oxide's conduction edge, and HSE06's is for its own relaxed stack. The bands' shift fades towards a far electrode because the two are shorted. A peak is one in the density of Kohn–Sham states on the oxide's atoms near the defect, between −5 and +2.8 eV, and isn't a charge transition level. An orbital of both spins that lay wholly on those atoms would count as two states. The defect's charge state counts from the clean site, and is inferred from the count of electrons, the spin and the electrode's gain of Bader electrons, where those agree. Other charge states are given if they were found within 0.7 eV in r²SCAN, or 0.35 in HSE06. The electrode's gain is a tenth to four fifths of the charge, since the oxide's polarisation offsets part of it, and its outer layer can take part.", "the_site_in_the_clean_stack_in_r²SCAN": [{"atom": "O226", "bonds_angstrom": ["Hf 2.06", "Hf 2.15", "Hf 2.16"], "bader_charge": -1.34}], "formation_energy_eV": {"HSE06": 3.13, "LAK": 2.96, "r²SCAN": 3.05}, "inferred_charge_state": {"HSE06": "−1", "LAK": "−1", "r²SCAN": "−1"}, "electron_barrier_of_the_clean_interface_eV": {"HSE06": 1.23, "LAK": 0.94, "r²SCAN": 0.91}, "agreement_of_the_functionals": {"formation_energy": "the same sign in all, with a spread of 0.17 eV, or 6% of its mean size"}, "relaxed_structure": {"HSE06": {"bonds_angstrom": {"N286": {"Hf141": 2.13, "Hf216": 2.19, "Hf256": 2.31, "Hf274": 2.33}}, "broken_bonds_angstrom": {"O225–Hf274": 3.11}, "largest_move_of_a_host_atom_angstrom": {"within 5 Å": 0.57, "beyond": 0.21}, "near_atoms_angstrom": {"N286": [0.0, 0.0, 0.0], "Hf141": [-2.01, 0.45, 0.55], "Hf216": [-0.65, -1.87, -0.94], "Hf256": [0.15, 1.97, -1.2], "Hf274": [1.49, -1.01, 1.47], "O282": [-1.37, 2.34, 0.12], "O161": [-1.7, -1.95, 1.04], "O128": [0.65, -1.48, -2.29], "O189": [-2.47, -0.61, -1.18], "O219": [1.3, 0.74, 2.42], "O127": [2.02, 1.07, -1.75], "O220": [0.89, -2.79, 0.41], "O278": [-1.67, 1.13, 2.43], "O257": [-1.37, 1.64, -2.54], "O277": [0.24, -2.08, 2.76], "O281": [3.32, -1.71, 0.45], "Hf187": [-0.01, 1.62, 3.43]}}, "r²SCAN": {"bonds_angstrom": {"N286": {"Hf141": 2.13, "Hf216": 2.21, "Hf274": 2.3, "Hf256": 2.33}}, "broken_bonds_angstrom": {"Hf130–O248": 2.84, "O225–Hf274": 3.12}, "largest_move_of_a_host_atom_angstrom": {"within 5 Å": 0.55, "beyond": 0.23}}}, "electrons": {"HSE06": {"oxide_edges_nearest_the_defect_in_the_clean_stack_eV": {"valence": -4.46, "conduction": 1.09}, "those_edges_as_the_layer_of_defects_shifts_them_eV": {"valence": -4.35, "conduction": 1.21}, "peaks_that_it_adds_in_that_gap": [{"eV": -3.92, "state": "filled", "states_on_the_near_atoms": 3.1, "mostly_on": ["N286"]}, {"eV": -3.26, "state": "filled", "states_on_the_near_atoms": 1.8, "mostly_on": ["N286"]}], "bader_electrons_gained_by_the_electrode": -0.16, "bader_charges": {"N286": -1.81, "Hf141": 2.67, "Hf216": 2.7, "Hf256": 2.72, "Hf274": 2.75}, "their_changes_from_the_clean_stack": {"Hf141": -0.05, "Hf216": -0.05, "Hf256": -0.04, "Hf274": 0.0}, "shift_of_the_oxide's_bands_eV_by_distance_from_that_interface": {"4 Å": 0.07, "6 Å": 0.09, "9 Å": 0.13, "12 Å": 0.14, "15 Å": 0.07}}, "LAK": {"oxide_edges_nearest_the_defect_in_the_clean_stack_eV": {"valence": -3.79, "conduction": 0.79}, "those_edges_as_the_layer_of_defects_shifts_them_eV": {"valence": -3.65, "conduction": 0.94}, "peaks_that_it_adds_in_that_gap": [{"eV": -3.39, "state": "filled", "states_on_the_near_atoms": 3.2, "mostly_on": ["N286"]}, {"eV": -2.71, "state": "filled", "states_on_the_near_atoms": 1.8, "mostly_on": ["N286"]}], "bader_electrons_gained_by_the_electrode": -0.17, "bader_charges": {"N286": -1.82, "Hf141": 2.68, "Hf216": 2.71, "Hf274": 2.75, "Hf256": 2.72}, "their_changes_from_the_clean_stack": {"Hf141": -0.04, "Hf216": -0.05, "Hf274": 0.0, "Hf256": -0.04}, "spin_on_the_near_atoms_muB": 0.0, "shift_of_the_oxide's_bands_eV_by_distance_from_that_interface": {"4 Å": 0.07, "6 Å": 0.12, "9 Å": 0.16, "12 Å": 0.18, "15 Å": 0.09}}, "r²SCAN": {"oxide_edges_nearest_the_defect_in_the_clean_stack_eV": {"valence": -3.68, "conduction": 0.77}, "those_edges_as_the_layer_of_defects_shifts_them_eV": {"valence": -3.55, "conduction": 0.9}, "peaks_that_it_adds_in_that_gap": [{"eV": -3.29, "state": "filled", "states_on_the_near_atoms": 3.2, "mostly_on": ["N286"]}, {"eV": -2.62, "state": "filled", "states_on_the_near_atoms": 1.8, "mostly_on": ["N286", "O128"]}], "bader_electrons_gained_by_the_electrode": -0.15, "bader_charges": {"N286": -1.77, "Hf141": 2.62, "Hf216": 2.65, "Hf274": 2.7, "Hf256": 2.67}, "their_changes_from_the_clean_stack": {"Hf141": -0.05, "Hf216": -0.05, "Hf274": 0.0, "Hf256": -0.04}, "spin_on_the_near_atoms_muB": 0.0, "shift_of_the_oxide's_bands_eV_by_distance_from_that_interface": {"4 Å": 0.06, "6 Å": 0.12, "9 Å": 0.15, "12 Å": 0.16, "15 Å": 0.08}}}, "run_times": ["search of the defect's forms with the learned potential PET-MAD (285 atoms): 536 s on 16 vCPUs (Intel Xeon).", "relaxation with r²SCAN (285 atoms): 162 s on 16 vCPUs (AMD EPYC).", "single point with r²SCAN, 2 runs (285 atoms): 2,310 to 3,974 s each on 32 vCPUs (AMD EPYC).", "relaxation with r²SCAN, 4 runs (285 atoms): 1,094 to 2,873 s each on 32 vCPUs (AMD EPYC, AMD EPYC 9755, Intel Xeon).", "relaxation with r²SCAN, 2 runs (285 atoms): 71 s each on one H100.", "relaxations with a learned potential, and not DFT (285 atoms): 15 s on one shared H100.", "single point with r²SCAN, 2 runs (285 atoms): 123 to 133 s each on one H100.", "single point with r²SCAN (285 atoms): 148 s on one H200.", "single point with HSE06, 3 runs (285 atoms): 104 to 978 s each on one H200.", "relaxation with HSE06 (285 atoms): 56 s on one H200.", "relaxation with HSE06 (285 atoms): 52 s on one H100.", "run in the DFT code that needed a larger machine (285 atoms): 1,878 s on 60 vCPUs (Intel Xeon).", "single point with HSE06 (285 atoms): 114 s on one H100.", "single point with LAK, 2 runs (285 atoms): 3,416 to 8,958 s each on 32 vCPUs (AMD EPYC, Intel Xeon)."]}